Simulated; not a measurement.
{"formula": "AgPd3O6", "space_group": "Cmmm", "property": "orbital make-up of the electronic states", "method": {"name": "r²SCAN, with Löwdin's projections of the states", "program": "our DFT code", "known_error": "In our tests on 61 crystals, our DFT code and VASP agreed within 0.05 eV on a centre and 1 point on a share nine times in ten, but another choice of orbitals often changes a share by 10 to 60% of itself, and typically moves a centre by 0.1 eV, or by 0.3 for an early metal's d and 0.7 for a metal's p."}, "notes": ["Our DFT code projects the states on free atoms' orbitals, made orthogonal by Löwdin's method, and our own script averages over energy, so counts and shares are approximate.", "A shell's centre is the mean energy of the middle 80% of its filled states, over all its element's atoms, and its marks are the means around their 10% and 90% points. Its count includes its share of the bonds, so a formally empty shell has one too.", "What a shell has below the lowest energy that is counted, as in the 2s bands of N, O and F, is left out, so its count can be short.", "Energies are from the Fermi level, and states are counted down to −12 eV. A shell may have gaps between its marks, so its centre is a mean and needn't be a level. Weight in a distant band can pull a mark far out, and the centre too.", "Densities of states are of both spins, and are converged to about 5%, except beside narrow peaks and in dips. Those at the Fermi level are averaged over about 0.1 eV, so beside a steep edge they take in its tail.", "The rest of the states lies in shells that aren't named, such as most elements' outer s, or in no orbital, as between the atoms. Most metals' empty p shells aren't projected on, so their neighbours' counts and shares take in part of that weight.", "The remaining notes are on the crystal's structure and ground state.", "Without a U, r²SCAN can turn an insulating oxide or halide with moments into a metal.", "r²SCAN can give a metal moments that are too large, or that the real one lacks, and can choose the wrong order."], "values": {"filled_shells": {"Ag 4d": {"electrons_per_atom": 9.5, "centre_eV": -2.9, "lower_mark_eV": -5.1, "upper_mark_eV": -1.0}, "Pd 4d": {"electrons_per_atom": 8.1, "centre_eV": -3.7, "lower_mark_eV": -6.9, "upper_mark_eV": -1.2}, "O 2p": {"electrons_per_atom": 4.8, "centre_eV": -4.08, "lower_mark_eV": -6.9, "upper_mark_eV": -1.0}}, "states_at_the_fermi_level_per_eV_per_atom": 0.2, "mean_states_per_eV_per_atom_in_ranges_from_the_fermi_level": {"−1.5 to 0 eV": 0.69, "−0.3 to 0 eV": 0.25, "0 to 0.3 eV": 0.19, "0 to 1.5 eV": 0.3}, "shares_at_the_fermi_level_percent": {"O 2p": 42, "Pd 4d": 34, "Ag 4d": 19, "the rest": 6}, "states_at_the_fermi_level_per_eV_per_atom_of_its_element": {"Ag 4d": 0.38, "Pd 4d": 0.23, "O 2p": 0.14}}, "structure": {"cell": {"a": 7.262, "b": 10.221, "c": 3.081}, "sites": [["Ag", "2a", 0, 0, 0], ["Pd", "2b", 0.5, 0, 0], ["Pd", "4f", 0.25, 0.25, 0.5], ["O", "4j", 0, 0.1617, 0.5], ["O", "8p", 0.2012, 0.3711, 0]], "relaxed_in": "r²SCAN", "starting_structure": "a calculated one from the Open Quantum Materials Database"}, "ground_state": {"method": "r²SCAN", "program": "our DFT code", "energy_above_hull_meV_per_atom": 0, "magnetic_order": "ferromagnetic"}, "notes_on_the_results": {"notes": ["Within 1.5 eV of the Fermi level the density of states, per eV and atom and averaged over about 0.1 eV, is highest (1.16) at −0.95 eV. Within 1.5 eV of the Fermi level it is lowest (0.084) at +0.50 eV."]}, "run_times": {"this_property": ["Our DFT code, r²SCAN single point with density of states (10 atoms, 432 k-points, 2,541-point k-mesh for the density of states, spin-polarised): 44 s on 16 vCPUs (AMD EPYC)."]}}